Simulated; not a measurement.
{"formula": "TiNi2Ir", "space_group": "P4/mmm", "property": "plasma frequency and Fermi velocity", "method": {"name": "r²SCAN", "program": "The DFT code and BoltzTraP2 26.3.1", "known_error": "In our tests on 28 metals, its plasma frequencies missed the measured ones by 13% in the median and were mostly too high, most of all in the magnets Fe and FeSn, at 1.7 and 2.6 times the measured."}, "notes": ["BoltzTraP2 interpolated the bands from 360 irreducible k-points. The sums over the Fermi surface are at 300 K, without spin–orbit coupling. The plasma frequency is Drude's, unscreened. All electrons are taken to have one mean free path λ, which isn't calculated. Correlations that make electrons heavier are left out.", "These are the figures of the magnetic order that is given, and can change much with that order."], "caution": "The crystal's structure or ground state is in some doubt; see the notes after the results.", "structure": {"cell": {"a": 3.64, "c": 3.766}, "sites": [["Ti", "1a", 0, 0, 0], ["Ni", "2e", 0, 0.5, 0.5], ["Ir", "1c", 0.5, 0.5, 0]], "relaxed_in": "r²SCAN", "starting_structure": "a calculated one from the Alexandria database"}, "values": {"plasma_frequency_eV": 3.83, "rms_fermi_velocity_1e5_m_per_s": 3.71, "resistivity_times_mean_free_path_1e-16_ohm_m2": 14.4, "lowest_plasma_frequency_eV": 3.57, "highest_plasma_frequency_eV": 4.31, "resistivity_times_mean_free_path_along_best_axis_1e-16_ohm_m2": 11.2, "resistivity_times_mean_free_path_along_worst_axis_1e-16_ohm_m2": 16.8, "spin_polarisation_of_current_percent": -13}, "ground_state": {"method": "r²SCAN", "program": "dft", "energy_above_hull_meV_per_atom": 0, "magnetic_order": "ferromagnetic"}, "notes_on_the_results": {"notes": ["The plasma frequency is 3.57 eV in the ab plane and 4.31 along c, with a root mean square of 3.83.", "The resistivity times λ is 16.8 × 10⁻¹⁶ Ω m² in the ab plane and 11.2 along c, with a harmonic mean of 14.4.", "The mean plasma frequency is 2.53 eV for the majority spin and 2.88 eV for the minority spin, which add in squares. In these sums the two spins have 0.11 and 0.40 states per eV and atom, with root-mean-square velocities of 5.23 and 3.16 × 10⁵ m/s. With one relaxation time, the current's spin polarisation is 13%, in favour of the minority spin.", "The remaining notes are on the crystal's structure and ground state.", "DFT often gives a metal weak moments that the real one lacks, so this one's may not be real."]}, "run_times": {"this_property": ["r²SCAN single point with band energies (4 atoms, 4,056 k-points, bands at 147 k-points, spin-polarised): 22 s on 4 vCPUs (AMD EPYC).", "r²SCAN single point with band energies, 2 runs (4 atoms, 4,056 k-points, spin-polarised): 10 s (bands at 360 k-points) and 12 s (bands at 320 k-points) on 16 vCPUs (AMD EPYC).", "BoltzTraP2, band interpolation and Boltzmann transport, 2 runs (4 atoms): 12 s (11 bands, 147 irreducible k-points) and 14 s (12 bands, 360 irreducible k-points) on 4 vCPUs (Intel Xeon).", "Together these used 9.1 vCPU-minutes."]}}